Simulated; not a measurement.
{"series": "Ions by the loss of X from Al(NHtBu)X, in the gas", "what_changes": "the ligand X", "about": "These values are gathered from the members' own records, and the series may have further members that aren't given here. A pair of members is compared in the methods that have both. The methods disagree on it if two put it in opposite orders, each by more than any stated margin, and it's otherwise too close to tell if one is within that margin. Signs are counted likewise. A percentage is null where the mean size is within the margin. Agreement between methods doesn't show that they're right.", "quantities": [{"quantity": "the threshold at 0 K of dissociative attachment, with the electron on what is lost, in eV", "methods_and_checks": ["A threshold is the least energy that an electron has to bring for the parts at rest, with no barrier or resonance calculated, and a negative one means that the step gives out energy. Single points in PySCF, in a triple-zeta basis with diffuse functions (quadruple zeta for CCSD(T)), on ωB97X-D3(BJ) structures, with a shared spin–orbit shift and, unless the value is vertical, zero-point energy. A member may never have been made. Each ion has the lowest form that any start reached. Other isomers weren't searched for, and may lie lower. Thresholds of attachment aren't checked against measurements."], "members": [{"member": "e⁻ + AlH(NHtBu) → Al(NHtBu) + H⁻ (X = H)", "ωB97M-V": 0.86, "PBE0-D3(BJ)": 1.23, "r²SCAN-D4": 1.34, "B2GP-PLYP-D3(BJ)": 1.24, "CCSD(T)": 1.04}, {"member": "e⁻ + AlMe(NHtBu) → Al(NHtBu) + CH3⁻ (X = Me)", "ωB97M-V": 1.49, "PBE0-D3(BJ)": 1.84, "r²SCAN-D4": 1.92, "B2GP-PLYP-D3(BJ)": 1.7, "CCSD(T)": 1.59}, {"member": "e⁻ + AlCl(NHtBu) → Al(NHtBu) + Cl⁻ (X = Cl)", "ωB97M-V": -0.38, "PBE0-D3(BJ)": -0.07, "r²SCAN-D4": 0.1, "B2GP-PLYP-D3(BJ)": -0.16, "CCSD(T)": -0.22}], "agreement": {"margin": 0.05, "all methods": {"on_each_member's_sign": {"agree": 2, "disagree": 1}, "on_each_pair's_order": {"agree": 3, "disagree": 0}}, "PBE0-D3(BJ) against ωB97M-V": {"on_each_member's_sign": {"agree": 3, "disagree": 0}, "on_each_pair's_order": {"agree": 3, "disagree": 0}, "mean_difference": 0.343, "mean_absolute_difference_as_percent_of_the_mean_size": 37.7, "mean_absolute_difference_in_changes_between_members_as_percent_of_their_mean_size": 3.2}, "r²SCAN-D4 against ωB97M-V": {"on_each_member's_sign": {"agree": 2, "disagree": 1}, "on_each_pair's_order": {"agree": 3, "disagree": 0}, "mean_difference": 0.463, "mean_absolute_difference_as_percent_of_the_mean_size": 50.9, "mean_absolute_difference_in_changes_between_members_as_percent_of_their_mean_size": 2.7}, "B2GP-PLYP-D3(BJ) against ωB97M-V": {"on_each_member's_sign": {"agree": 3, "disagree": 0}, "on_each_pair's_order": {"agree": 3, "disagree": 0}, "mean_difference": 0.27, "mean_absolute_difference_as_percent_of_the_mean_size": 29.7, "mean_absolute_difference_in_changes_between_members_as_percent_of_their_mean_size": 9.1}, "CCSD(T) against ωB97M-V": {"on_each_member's_sign": {"agree": 3, "disagree": 0}, "on_each_pair's_order": {"agree": 3, "disagree": 0}, "mean_difference": 0.147, "mean_absolute_difference_as_percent_of_the_mean_size": 16.1, "mean_absolute_difference_in_changes_between_members_as_percent_of_their_mean_size": 4.3}}}, {"quantity": "the threshold at 0 K of dissociative ionisation, in eV", "methods_and_checks": ["A threshold is the least energy that an electron has to bring for the parts at rest, with no barrier or resonance calculated, and a negative one means that the step gives out energy. Single points in PySCF, in a triple-zeta basis with diffuse functions (quadruple zeta for CCSD(T)), on ωB97X-D3(BJ) structures, with a shared spin–orbit shift and, unless the value is vertical, zero-point energy. A member may never have been made. Each ion has the lowest form that any start reached. Other isomers weren't searched for, and may lie lower. The check that follows covers only the members that are marked as within it. On 16 measured thresholds of dissociative ionisation (of halomethanes, three hydrides and three carbonyls), ωB97M-V is off by a mean of 0.25 eV (2.1%), which passes the limit of 3% that was set beforehand, as do its trends."], "members": [{"member": "e⁻ + AlH(NHtBu) → Al(NHtBu)⁺ + H + 2 e⁻ (X = H)", "ωB97M-V": 9.49, "PBE0-D3(BJ)": 9.46, "r²SCAN-D4": 9.53, "B2GP-PLYP-D3(BJ)": 9.51, "CCSD(T)": 9.65}, {"member": "e⁻ + AlMe(NHtBu) → Al(NHtBu)⁺ + CH3 + 2 e⁻ (X = Me)", "ωB97M-V": 9.41, "PBE0-D3(BJ)": 9.41, "r²SCAN-D4": 9.31, "B2GP-PLYP-D3(BJ)": 9.4, "CCSD(T)": 9.53}, {"member": "e⁻ + AlCl(NHtBu) → Al(NHtBu)⁺ + Cl + 2 e⁻ (X = Cl)", "ωB97M-V": 11.07, "PBE0-D3(BJ)": 11.1, "r²SCAN-D4": 11.18, "B2GP-PLYP-D3(BJ)": 11.11, "CCSD(T)": 11.19}], "agreement": {"margin": 0.05, "all methods": {"on_each_member's_sign": {"agree": 3, "disagree": 0}, "on_each_pair's_order": {"agree": 2, "disagree": 0, "too_close_to_tell": 1}}, "PBE0-D3(BJ) against ωB97M-V": {"on_each_member's_sign": {"agree": 3, "disagree": 0}, "on_each_pair's_order": {"agree": 2, "disagree": 0, "too_close_to_tell": 1}, "mean_difference": 0.0, "mean_absolute_difference_as_percent_of_the_mean_size": 0.2, "mean_absolute_difference_in_changes_between_members_as_percent_of_their_mean_size": 3.6}, "r²SCAN-D4 against ωB97M-V": {"on_each_member's_sign": {"agree": 3, "disagree": 0}, "on_each_pair's_order": {"agree": 3, "disagree": 0}, "mean_difference": 0.0167, "mean_absolute_difference_as_percent_of_the_mean_size": 0.8, "mean_absolute_difference_in_changes_between_members_as_percent_of_their_mean_size": 12.7}, "B2GP-PLYP-D3(BJ) against ωB97M-V": {"on_each_member's_sign": {"agree": 3, "disagree": 0}, "on_each_pair's_order": {"agree": 3, "disagree": 0}, "mean_difference": 0.0167, "mean_absolute_difference_as_percent_of_the_mean_size": 0.2, "mean_absolute_difference_in_changes_between_members_as_percent_of_their_mean_size": 3.0}, "CCSD(T) against ωB97M-V": {"on_each_member's_sign": {"agree": 3, "disagree": 0}, "on_each_pair's_order": {"agree": 3, "disagree": 0}, "mean_difference": 0.133, "mean_absolute_difference_as_percent_of_the_mean_size": 1.3, "mean_absolute_difference_in_changes_between_members_as_percent_of_their_mean_size": 2.4}}}]}